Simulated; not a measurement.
{"series": "Ti(C2H5)CpCl2* (Cp is cyclopentadienyl, C5H5), on the clean faces of conductors", "what_changes": "the face", "about": "These values are gathered from the members' own records, and the series may have further members that aren't given here. A pair of members is compared in the methods that have both. The methods disagree on it if two put it in opposite orders, each by more than any stated margin, and it's otherwise too close to tell if one is within that margin. Signs are counted likewise. A percentage is null where the mean size is within the margin. Agreement between methods doesn't show that they're right.", "quantities": [{"quantity": "the energy of Ti(solid) + 7 CH4(g) + 2 HCl(g) → Ti(C2H5)CpCl2* + 10 H2(g), in eV", "methods_and_checks": ["Plane-wave PAW DFT. rev-vdW-DF2 made the structures and vibrations, from starts that learned potentials proposed, and r²SCAN+rVV10, optB88-vdW and RPBE are single points on those structures. optB88-vdW is close kin to rev-vdW-DF2, so their agreement shows little, and RPBE has no dispersion, so it binds large fragments too weakly. A star marks what is adsorbed. Each fragment is alone in its cell on a clean face, where a film that grows is crowded and rough. Energies are electronic, with no zero-point energy unless they say so. Against 9 binding energies of H, O and small molecules on Ru, Rh and Ir, derived from measurements, the mean absolute error was 0.33 eV (29% of the mean size) in rev-vdW-DF2, 0.49 (43%) in r²SCAN+rVV10, 0.33 (29%) in optB88-vdW and 0.29 (25%) in RPBE. In rev-vdW-DF2, all of them were too strong. RPBE's error is mostly that of NH₃ and two alkanes, which it binds too weakly or not at all. In rev-vdW-DF2, 7 differences between them of over 0.2 eV (0.61 on average) were 25% off, and 100% had the right sign. So rev-vdW-DF2 missed our pass mark (0.2 eV and 25%, with differences under 50% off and 85% right in sign). Trends between faces are barely tested. No measured case had a halogen, a precursor or a large ligand, or was on Mo or a compound. In all 26 whole reactions that were checked against tabulated enthalpies (of metal halides, carbonyls and RuO₄), all four methods put the way from the gaseous precursor to the film too far uphill, by a mean 1.6 to 1.9 eV a molecule (47% to 57% of the mean size). Their spread doesn't show this error, and how it's shared among the steps is unknown."], "members": [{"member": "Al₃Ti(110)", "note": "It is 0.31 eV higher in rev-vdW-DF2 in the lowest pose found with no bond past the usual limit.", "rev-vdW-DF2": 2.6, "r²SCAN+rVV10": 3.22, "optB88-vdW": 2.36, "RPBE": 5.44}, {"member": "γ-TiAl(110)", "rev-vdW-DF2": 2.55, "r²SCAN+rVV10": 3.11, "optB88-vdW": 2.28, "RPBE": 5.28}], "agreement": {"margin": 0.05, "all methods but RPBE": {"on_each_member's_sign": {"agree": 2, "disagree": 0}, "on_each_pair's_order": {"agree": 0, "disagree": 0, "too_close_to_tell": 1}}, "all methods": {"on_each_member's_sign": {"agree": 2, "disagree": 0}, "on_each_pair's_order": {"agree": 0, "disagree": 0, "too_close_to_tell": 1}}, "r²SCAN+rVV10 against rev-vdW-DF2": {"on_each_member's_sign": {"agree": 2, "disagree": 0}, "on_each_pair's_order": {"agree": 0, "disagree": 0, "too_close_to_tell": 1}, "mean_difference": 0.59, "mean_absolute_difference_as_percent_of_the_mean_size": 22.9, "mean_absolute_difference_in_changes_between_members_as_percent_of_their_mean_size": 120.0}, "optB88-vdW against rev-vdW-DF2": {"on_each_member's_sign": {"agree": 2, "disagree": 0}, "on_each_pair's_order": {"agree": 0, "disagree": 0, "too_close_to_tell": 1}, "mean_difference": -0.255, "mean_absolute_difference_as_percent_of_the_mean_size": 9.9, "mean_absolute_difference_in_changes_between_members_as_percent_of_their_mean_size": 60.0}, "RPBE against rev-vdW-DF2": {"on_each_member's_sign": {"agree": 2, "disagree": 0}, "on_each_pair's_order": {"agree": 0, "disagree": 0, "too_close_to_tell": 1}, "mean_difference": 2.79, "mean_absolute_difference_as_percent_of_the_mean_size": 108.2, "mean_absolute_difference_in_changes_between_members_as_percent_of_their_mean_size": 220.0}}}]}